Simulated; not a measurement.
{"step": "SiH3* → SiH2* + H*", "face": "NbSi₂(10-12)", "about": "Part of a network of reactions for the thermal atomic layer deposition of NbSi2 on itself. The slab was cut from the crystal at rev-vdW-DF2's lattice (a = 4.810, c = 6.607 Å), and is 7.6 Å thick, with its lowest 52% of atoms held and Si outermost. In rev-vdW-DF2 it had the lowest surface energy, by only 1 to 3%, of 24 endings of 6 low-index faces that aren't polar, each in its smallest cell, at chemical potentials midway between those of the film's equilibria with its two neighbouring solids. In rev-vdW-DF2's tests of this slab with Cl, CO and an adatom, a finer k-mesh than the energies' moved an energy of adsorption by up to 0.006 eV (0.5%), a wider cell (where the site was the same) by 0.01 eV (1.0%), and more held layers by 0.03 eV (2.5%), where the percentages are of those energies' mean size.", "method": "Plane-wave PAW DFT in our DFT code. rev-vdW-DF2 made the structures and vibrations, from starts that learned potentials proposed, and r²SCAN+rVV10, optB88-vdW and RPBE are single points on those structures. optB88-vdW is close kin to rev-vdW-DF2, so their agreement shows little, and RPBE has no dispersion, so it binds large fragments too weakly. A star marks what is adsorbed. Each fragment is alone in its cell on a clean face, where a film that grows is crowded and rough. Energies are electronic, with no zero-point energy unless they say so. The slab is Nb27Si60, with its lowest 45 atoms held, in a cell of 1.53 nm² by 22.5 Å, with a dipole correction. Its k-mesh is 2×2 shifted for structures and 3×3 shifted for energies, which are extrapolated from a Gaussian smearing of 0.2 eV. Each energy had a search for lower electronic states. rev-vdW-DF2's also tested for a magnet, and the other methods have spin only where it found one. Wavenumbers are with the slab held still, so by the reduced mass the stretch of a bond to one of its atoms is too low, by up to about half where that atom is much the lighter. Reactants and products are each at their lowest found, and apart, from runs that aren't among those timed here. Atoms count as bonded within 1.22 times the sum of their covalent radii plus 0.1 Å, and hollows of different stacking aren't told apart.", "search": "The learned potential PET-MAD began 18 scans and 40 guesses with the bonds half made, and refined the lowest, which it also tried at 24 other places. Another learned potential climbed from 32 copies of the lowest tops. DFT tried 4 of the lowest paths, and a lower one may exist. Moves between sites and conformers are taken to be faster than the step. One calculator jumped between all these structures, which is the likely cause of any warning on its trajectory's energy.", "known_errors": ["Against 15 barriers of small molecules on Ru, Rh, Ir and NiAl, derived from measurements (three are those of functionals that match molecular beams, one of them RPBE), the mean absolute error was 0.41 eV (46% of the mean size) in rev-vdW-DF2, 0.50 (55%) in r²SCAN+rVV10, 0.35 (39%) in optB88-vdW and 0.16 (18%) in RPBE. On average rev-vdW-DF2 put the 7 from the gas 0.56 eV (77%) too low, the 5 splittings on the surface 0.29 eV (31%) too low and the 3 recombinations 0.28 eV (22%) too high. In rev-vdW-DF2, 29 differences between them of over 0.2 eV (0.87 on average) were 58% off, and 86% had the right sign. So rev-vdW-DF2 missed our pass mark (0.2 eV and 25%, with differences under 50% off and 85% right in sign). RPBE met it. Trends between faces are barely tested. No measured case had a halogen, a precursor or a large ligand, or was on Mo or a silicide.", "A random 162 steps were searched again on PET-MAD alone, about three times as hard and from another seed. In rev-vdW-DF2 its top was over 0.1 eV lower (about 14% of a typical barrier) in 24, and that much higher in 11. Only 10 of the lower ones were converged saddles that lead to the products, and those were at most 0.5 eV lower.", "As a test of the program alone, VASP made r²SCAN+rVV10 single points on the same structures for 1099 steps of smaller fragments without spin. Its barriers differed from our DFT code's by a mean 0.004 eV (0.6% of their mean size), and by at most 0.03."], "outcome": "The top is a saddle that was converged on DFT's forces, with a negative curvature along its mode. DFT relaxations from its two sides gave the structures before and after it. Those could stop at 0.05 eV/Å, so either may be a shelf and no true minimum.", "top_above_the_reactants_eV": {"rev-vdW-DF2": 0.15, "r²SCAN+rVV10": 0.2, "optB88-vdW": 0.34, "RPBE": 0.17, "range": "0.19 eV, 88% of their mean size (0.19 eV without RPBE)"}, "reaction_energy_eV": {"rev-vdW-DF2": -0.4, "r²SCAN+rVV10": -0.42, "optB88-vdW": -0.23, "RPBE": -0.38, "range": "0.19 eV, 53% of their mean size (0.19 eV without RPBE)", "signs": "agree"}, "rates": {"about": "By transition-state theory, at kT/h over the highest in free energy of the top and the two sides, with no tunnelling, diffusion or count of equivalent paths. Where two fragments meet, a constant is per site, and is to be multiplied by both coverages. The adsorbate's atoms vibrate harmonically on a rigid slab, with imaginary modes and those under 50 cm⁻¹ raised to that, which understates the entropy of what is loosely bound.", "°C": [200, 300, 400], "forward": {"rev-vdW-DF2_zero_point_change_to_the_top_eV": -0.11, "rev-vdW-DF2_prefactor_over_the_top_at_300_°C_per_s": "7.4e+12", "log10_rate_constant_per_s": {"rev-vdW-DF2": [12.4, 12.5, 12.6], "r²SCAN+rVV10": [11.9, 12.1, 12.3], "optB88-vdW": [10.4, 10.9, 11.2], "RPBE": [12.2, 12.3, 12.5], "range": [2.0, 1.6, 1.4], "range_without_RPBE": [2.0, 1.6, 1.4]}}, "backward": {"rev-vdW-DF2_zero_point_change_to_the_top_eV": -0.07, "rev-vdW-DF2_prefactor_over_the_top_at_300_°C_per_s": "1.3e+13", "log10_rate_constant_per_s": {"rev-vdW-DF2": [7.9, 8.8, 9.5], "r²SCAN+rVV10": [7.1, 8.2, 9.0], "optB88-vdW": [7.6, 8.7, 9.4], "RPBE": [7.8, 8.8, 9.5], "range": [0.8, 0.6, 0.5], "range_without_RPBE": [0.8, 0.6, 0.5]}}}, "in_rev-vdW-DF2": {"apart": {"SiH3*": "Si to 1 Nb and 1 Si; H to 1 Nb", "H*": "H to 1 Nb and 1 Si", "SiH2*": "Si to 2 Nb and 2 Si; H to 1 Nb"}, "along_the_path": {"before": {"eV_against_the_top_on_the_structures_mesh": -0.13, "parting_Si1–H2_Å": 1.7, "bonded": "Si to 2 Nb and 2 Si; H to 1 Nb (×2)"}, "top": {"eV_against_the_top_on_the_structures_mesh": 0.0, "parting_Si1–H2_Å": 2.27, "bonded": "Si to 2 Nb and 2 Si; H to 1 Nb (×2)"}, "after": {"eV_against_the_top_on_the_structures_mesh": -0.38, "parting_Si1–H2_Å": 3.25, "bonded": "Si to 2 Nb and 2 Si; H to 1 Nb and 1 Si; H to 1 Nb"}}, "at_the_top": {"bonds_to_the_slab_Å": {"Si1–Si(s)": [2.58, 2.6], "Si1–Nb(s)": [2.59, 2.64], "H2–Nb(s)": [1.87], "H3–Nb(s)": [1.92]}, "own_bonds_Å": {"Si1–H3": 1.73, "Si1–H4": 1.5}, "bader_charge_e": -0.54, "bader_charges_e": {"Si1": 0.95, "H2": -0.34, "H3": -0.53, "H4": -0.61}, "work_function_eV": {"clean": 4.98, "with_it": 4.79}, "d_band_centre_of_the_bonded_atoms_when_clean_eV": 0.62, "largest_move_of_a_slab_atom_Å": 0.13, "wavenumbers_cm-1": "612i 151 233 295 310 513 561 634 1055 1386 1491 2129", "structure_Å": "Si1 0.00 0.00 0.94; H2 0.44 2.21 0.70; H3 1.58 -0.65 1.20; H4 -0.20 0.21 2.40; Nb(s) 0.30 1.67 -1.08; Nb(s) 1.68 -1.16 -0.65; Si(s) -2.12 0.60 -0.41; Si(s) -0.71 -2.31 -0.01"}}, "run_times": ["a search for a fragment's poses with the learned potential PET-MAD (91 atoms): 97 s on 16 vCPUs (AMD EPYC).", "a search for a step's saddles with the learned potential PET-MAD (91 atoms): 348 s on 16 vCPUs (AMD EPYC).", "rev-vdW-DF2 search for a saddle and its ends in our DFT code, with the learned potential PET-MAD choosing the steps, 2 runs (91 atoms): 203 to 564 s each on 16 vCPUs (AMD EPYC).", "rev-vdW-DF2 relaxation of a slab in our DFT code (87 atoms): 33 s on 16 vCPUs (AMD EPYC).", "rev-vdW-DF2 single point on a slab in our DFT code, with a search for lower electronic states, 3 runs (87 to 91 atoms): 16 to 215 s each on 16 vCPUs (AMD EPYC).", "r²SCAN+rVV10 single point on a slab in our DFT code, with a search for lower electronic states, 2 runs (87 to 91 atoms): 97 to 126 s each on 16 vCPUs (AMD EPYC).", "optB88-vdW single point on a slab in our DFT code, with a search for lower electronic states, 2 runs (87 to 91 atoms): 36 s each on 16 vCPUs (AMD EPYC).", "RPBE single point on a slab in our DFT code, with a search for lower electronic states, 2 runs (87 to 91 atoms): 31 to 38 s each on 16 vCPUs (AMD EPYC).", "searches for saddles and their ends with a learned potential, and not DFT (91 atoms): 17 s on one shared H100.", "rev-vdW-DF2 force constants of an adsorbate by finite differences in our DFT code (91 atoms): 215 s on 16 vCPUs (AMD EPYC)."]}